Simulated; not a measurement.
{"formula": "Ni2RuIr2", "space_group": "Immm", "property": "Mössbauer parameters", "of": {"nucleus": "99Ru"}, "method": {"name": "r²SCAN", "program": "dft", "known_error": "In our tests its isomer shifts missed 11 measured ones by 0.06 mm/s on average, of a range of 1.9."}, "notes": ["The parameters are for atoms at rest. Velocities are for the γ ray of 89.4 keV. The coupling is eQVzz, for the excited level's tabulated quadrupole moment Q of +231 mb (Stone, IAEA, INDC(NDS)-0833, 2021).", "The hyperfine field rests on the calculated magnetic order, leaves out its orbital and dipolar parts, which can be as large, and isn't given as a value. In our tests on two oxides, with parallel spins, it was 0.9 and 2.9 times the measured one.", "The isomer shift is against Ru metal, from the density at the nucleus by a straight line that is fitted to the measured shifts of 11 sites. Four of those are complex ions, which we calculated in salts of our own choice. We haven't compared this nucleus's calculated couplings with measured ones.", "Spin–orbit coupling is left out, which can move the gradients at and beside Ir. In our tests it moved some heavy elements' by next to nothing, and Bi's in Bi₂Se₃ by over half.", "The gradients are those of the magnetic state, whose order, uneven filling of the orbitals or slight distortion can give a site a gradient or an asymmetry that the structure's symmetry forbids.", "The remaining notes are on the crystal's structure and ground state.", "r²SCAN can give a metal moments that are too large, or that the real one lacks, and can choose the wrong order."], "values": {"sites": {"Ru": {"isomer_shift_mm_per_s": -0.07, "quadrupole_coupling_mm_per_s": 0.19, "Vzz_1e21_V_per_m2": 2.51, "asymmetry": 0.18, "Vzz_axis": "along a (towards a neighbouring Ru)", "contact_hyperfine_field_T": null}}}, "structure": {"cell": {"a": 2.664, "b": 3.703, "c": 12.927}, "sites": [["Ni", "4i", 0, 0, 0.2028], ["Ru", "2a", 0, 0, 0], ["Ir", "4i", 0, 0, 0.3955]], "relaxed_in": "r²SCAN", "starting_structure": "a calculated one from the Alexandria database"}, "ground_state": {"method": "r²SCAN", "program": "dft", "energy_above_hull_meV_per_atom": 59, "magnetic_order": "ferromagnetic"}, "notes_on_the_results": {"notes": ["At Ru the calculation gives a contact hyperfine field of −5.7 T, counted as positive along the crystal's net spin moment.", "By Löwdin's projections, Ru's d orbitals hold 7.22 electrons, and dxy + dx²−y² − (dxz + dyz)/2 − dz² is +0.07, with z along the axis of Vzz. These counts move charge from anions to cations, so they compare only between sites with like neighbours, and to about 0.03 electron. A positive imbalance makes Vzz more positive, but uneven p orbitals, which aren't counted, often outweigh it."]}, "run_times": {"this_property": ["r²SCAN single point with electric field gradients, 2 runs (5 atoms, spin-polarised): 48 s (3,125 k-points) and 88 s (7,500 k-points) on 16 vCPUs (AMD EPYC).", "r²SCAN single point (5 atoms, 1,600 k-points, spin-polarised): 73 s on 4 vCPUs (AMD EPYC).", "Together these used 41 vCPU-minutes."]}}